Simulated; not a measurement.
{"formula": "Ta9VO25", "space_group": "I-4", "property": "second-order optical susceptibility", "method": {"name": "r²SCAN perturbation theory to third order, for the electrons at low frequency with the ions held", "program": "The DFT code, with our own scripts for the figures over directions", "known_error": "In our tests on 17 crystals with gaps over 1.5 eV in r²SCAN, a main entry was typically 15% from the one measured with infrared light and at worst 3 times it, in NaNO₂, and small entries were far rougher."}, "notes": ["The response has local fields but no excitons, and keeps r²SCAN's own gap, which is about 3.1 eV on its k-mesh, though a mesh can miss the band edges.", "d is half of χ⁽²⁾, in Voigt's notation with x, y and z along a, b and c. Symmetry, and Kleinman's at low frequency, gives the entries that aren't listed, and all change sign in the inverted crystal.", "A powder's d is Kurtz and Perry's root mean square over orientations, which ignores phase matching. The largest d is a size, without its sign.", "The values leave out spin–orbit coupling.", "The remaining notes are on the crystal's structure and ground state.", "In our tests on thirteen oxides of pentavalent V, the gap in r²SCAN was from 13% narrower than the measured one to 30% wider, and more often wider."], "values": {"powder_d_pm_per_V": 1.06, "largest_d_with_pump_and_harmonic_polarised_alike_pm_per_V": 1.45, "light_polarised_for_that_d": "at θ = 55° from z and φ = 38° from x", "d_pm_per_V": {"d14": -1.23, "d31": -0.28}, "refractive_indices_for_light_polarised": {"across c": 2.203, "along c": 2.117}, "miller_ratio_pm_per_V": 0.02}, "structure": {"cell": {"a": 15.733, "c": 3.828}, "sites": [["Ta", "2a", 0, 0, 0], ["Ta", "8g", 0.1033, 0.2201, 0.9982], ["Ta", "8g", 0.1184, 0.6764, 0.997], ["V", "2c", 0, 0.5, 0.25], ["O", "2b", 0, 0, 0.5], ["O", "8g", 0.0113, 0.7211, 0.9953], ["O", "8g", 0.0521, 0.1157, 0], ["O", "8g", 0.0562, 0.4274, 0.4887], ["O", "8g", 0.1128, 0.2524, 0.4973], ["O", "8g", 0.1475, 0.6585, 0.5023], ["O", "8g", 0.1766, 0.7833, 0.0066]], "relaxed_in": "r²SCAN", "starting_structure": "a calculated one from the Materials Project"}, "ground_state": {"method": "r²SCAN", "program": "dft", "energy_above_hull_meV_per_atom": 0, "magnetic_order": "none"}, "notes_on_the_results": {"notes": ["Miller's ratio is the powder's d over the cube of the mean linear susceptibility. The run bounds its own numerical error at 0.01 pm/V in an entry of d."]}, "run_times": {"this_property": ["r²SCAN DFPT Raman tensors and χ⁽²⁾ with their ground state (35 atoms, 10 k-points, 80-point k-mesh for the field's response in a reduced basis): 82 min on 32 vCPUs (AMD EPYC)."]}}